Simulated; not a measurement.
{"formula": "ScNi4Cd", "space_group": "F-43m", "property": "electron–phonon coupling and superconductivity", "method": {"name": "Harmonic phonons and their coupling to the electrons by linear response in r²SCAN, without spin–orbit coupling, and then the isotropic Eliashberg equations, with an assumed μ* of 0.13, the conventional value (arXiv:cond-mat/9604124), which we take at the phonons' root mean square energy", "program": "dft", "known_error": "In our tests on 39 superconductors it gave 0.3 to 5.5 times the measured transition temperature, and typically 1.3 times, on 20 its λ was typically 1.5 times the value inferred from experiment, and a few metals that hardly superconduct, or don't, got transitions of up to 12 K."}, "notes": ["The mesh of phonons stands for a supercell 12 Å wide. The electrons' smearing of 0.4 eV, with which the phonons were calculated, can hide a weak charge-density wave. For the sums over the Fermi surface, the phonons and their coupling were interpolated onto a much denser mesh.", "A transition temperature of zero means that none was found down to 0.1 K."], "caution": "Some of these results are doubtful; see the notes after them.", "structure": {"cell": {"a": 6.815}, "sites": [["Sc", "4a", 0, 0, 0], ["Ni", "16e", 0.6245, 0.6245, 0.6245], ["Cd", "4c", 0.25, 0.25, 0.25]], "relaxed_in": "r²SCAN", "starting_structure": "a calculated one from the Materials Project"}, "values": {"electron_phonon_coupling_lambda": 0.14, "lambda_by_the_element_that_moves": {"Sc": 0.02, "Ni": 0.11, "Cd": 0.02}, "three_lowest_branches_share_of_lambda_percent": 15, "most_strongly_coupled_share_of_the_zone_that_gives_half_of_lambda_percent": 42, "superconducting_temperature_K": 0.0, "superconducting_temperature_at_other_mu_star_K": {"0.10": 0, "0.16": 0}, "superconducting_temperature_anisotropic_K": 0.0, "sommerfeld_coefficient_with_phonon_enhancement_mJ_per_K2_per_mol_of_formula_units": 9.6, "states_of_both_spins_at_fermi_level_per_eV_per_atom": 0.59, "plasma_energy_eV": 3.8, "root_mean_square_fermi_speed_1e6_m_per_s": 0.35, "coupling_weighted_logarithmic_mean_phonon_energy_meV": 19, "coupling_weighted_root_mean_square_phonon_energy_meV": 21, "lambda_times_mean_square_phonon_energy_meV2": 65, "phonon_energy_below_which_half_of_lambda_lies_meV": 18, "highest_phonon_energy_meV": 42}, "ground_state": {"method": "r²SCAN", "program": "dft", "energy_above_hull_meV_per_atom": 0, "magnetic_order": "none"}, "notes_on_the_results": {"notes": ["The density of states is averaged over much less than 0.1 eV, and a mean over that range differs from it.", "With an eighth of the points on the mesh for the Fermi surface, λ comes out 2% lower. The full mesh's density of states is within 3% of the converged one. The phonons' own mesh wasn't refined. At q = (0.5, 0.5, 0.5) in the reciprocal axes of the cell that is given, where a distortion would double the primitive cell, the phonons are merely interpolated, so an instability there could be missed."]}, "run_times": {"this_property": ["r²SCAN single point, 2 runs (6 atoms): 7 s (5×5×5 k-mesh) and 13 s (10×10×10 k-mesh) on 4 vCPUs (Intel Xeon).", "r²SCAN relaxation (6 atoms, 8×8×8 k-mesh, 4 steps): 18 s on 4 vCPUs (Intel Xeon).", "r²SCAN DFPT electron–phonon coupling with its ground state, Boltzmann resistivity and Eliashberg equations (6 atoms, 432 k-points, 16-point q-mesh, 8,192-point fine k- and q-mesh): 9.0 min on 16 vCPUs (AMD EPYC).", "Together these used 2.4 vCPU-hours."]}}